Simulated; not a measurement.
{"material": "amorphous Sn₀.₇Al₀.₃O₁.₈₅ on Si", "family": "amorphous insulators on silicon, germanium and other cubic channels", "design": {"channel": "Si", "host": "Sn", "guest": "Al", "share": 0.3, "nitrogen": 0}, "what": "band alignment of amorphous Sn₀.₇Al₀.₃O₁.₈₅ and Si(001), as the mean of 10 stacks", "method": "A stack is periodic, with two abrupt interfaces on Si(001), and has no native oxide, interlayer, hydrogen or fixed charge. The insulator has just enough extra anions to take the electrons of the faces' cut bonds. The insulator was melted and quenched between the faces by the learned potential PET-MAD, with every mass set to 25 u, under restraints that keep the channel whole, its back bonds free of anions, the anions apart and the film unpolarised. Then r²SCAN relaxed it for up to about eight steps at one k-point, with the channel's inner planes held, and lined up the two sides by the potentials at their atoms. The insulator's edges are medians over 6 cells of the glass alone, which PET-MAD quenched and r²SCAN relaxed. They are from PBE0 with 1/ε∞ of exact exchange, in one snapshot of PET-MAD's zero-point and 300 K vibrations. The channel's edges are HSE06's at r²SCAN's lattice, with the valence edge raised as spin–orbit coupling raises r²SCAN's. The code is our DFT code, but for the channel's lattice and spin–orbit shift and the glass's ε∞, which are VASP's. The optical permittivity is from r²SCAN in VASP.", "check_against_measurements": {"summary": "This method failed its check, against internal photoemission from one group on 12 channels and photoemission from seven groups on silicon. Between channels, a change in the insulator's conduction edge over the channel's valence edge was 0.68 eV off (root mean square), where 0.5 was allowed and predicting no change gives 0.70. A change of insulator was 0.69 eV off for electrons, against 0.64, and 0.87 for holes, against 0.92. Without silica, both were about twice as far off as predicting no change. Against internal photoemission, the conduction edges of insulators other than silica lay 0.5 eV too low on silicon, on average, and 0.5 eV too high on germanium. Barriers for holes were 0.7 eV too high on average, and Al₂O₃'s and HfO₂'s on silicon 0.9 to 2.3 eV too high. Nine of the alloy channels weren't compared, SiGe among them. The channel's gap, which the barrier for electrons subtracts, is unchecked, as are the density, the permittivity and the bonds.", "properties": {}}, "caveats": ["The potential feels no long-range field, and it sets where the ions near the interface end up, and so the interface's dipole. Melting eight pairs again in r²SCAN moved their mean barriers by up to 0.7 eV, and the standard errors leave that out.", "A stack has a gap if r²SCAN gives it over 0.3 eV at its one k-point. The others are averaged in, and the mean is unsound if they are the majority.", "By our own rule, a cell is partly crystallised if its cations' strongest Bragg peak is over half a perfect crystal's. Glassy ones have 0.15 to 0.4 of it, and some lie between.", "The hybrid's gaps of these glasses can miss those of real films by about 2 eV either way. Silica's is 9.9 eV against a measured 8.9 (Afanas'ev and Stesmans, 2000)."], "percent_of_stacks_with_a_gap": 20.0, "channel_gap_ev": 1.117, "values": {"electron_barrier_ev": null, "hole_barrier_ev": null, "insulator_gap_ev": 3.742, "density_g_cm3": 5.359, "optical_permittivity": 3.628}, "standard_errors_of_sampling": {"electron_barrier_ev": 0.109, "hole_barrier_ev": 0.121, "insulator_gap_ev": 0.061, "density_g_cm3": 0.038, "optical_permittivity": 0.034}, "standard_deviation_between_stacks_ev": 0.341, "with_the_glass_edges_from": {"r2scan": {"electron_barrier_ev": null, "hole_barrier_ev": null}, "hse06": {"electron_barrier_ev": null, "hole_barrier_ev": null}, "dielectric_dependent_pbe0_at_rest": {"electron_barrier_ev": null, "hole_barrier_ev": null}}, "partly_crystallised_but_counted_with_the_rest": {"stacks": "0 of 10", "cells_of_the_glass": "0 of 6"}, "definitions": "The barrier for holes is the channel's valence edge less the insulator's, and that for electrons is the insulator's conduction edge less the channel's. By our own rule, the glass's valence edge passes over one filled level for every 20 anions, which in oxides usually puts it 0.2 to 0.7 eV under the highest, and with nitrogen can put it further. Its conduction edge passes over up to as many empty levels that are spread over fewer than ten atoms.", "notes_on_the_results": {"why_null": "Most of this design's stacks have no gap, so charge can cross their interfaces and pin the line-up. The mean barriers are left null, as are those of each stack with no gap."}, "run_times": ["r²SCAN and HSE06 on the channel's crystal in our DFT code (8 atoms): 26 s on 16 vCPUs (Intel Xeon).", "melt, quench and vibrations of the glass with PET-MAD, 6 runs (114 atoms): 1,437 to 2,734 s each on 4 vCPUs (AMD EPYC, Intel Xeon).", "r²SCAN relaxation of the glass in our DFT code, 6 runs (114 atoms): 235 to 470 s each on 16 vCPUs (AMD EPYC, Intel Xeon).", "levels of the glass in our DFT code, once with HSE06 and twice with dielectric-dependent PBE0, 6 runs (114 atoms): 297 to 503 s each on 16 vCPUs (AMD EPYC, Intel Xeon).", "melt and quench of the insulator on the channel with PET-MAD, 10 runs (235 atoms): 622 to 3,189 s each on 16 vCPUs (AMD EPYC, Intel Xeon).", "r²SCAN relaxation of the stack in our DFT code, 10 runs (235 atoms): 167 to 335 s each on 16 vCPUs (AMD EPYC, Intel Xeon)."]}